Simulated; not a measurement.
{"formula": "Sr2Pd4P3", "space_group": "I-4m2", "property": "relaxed structure and formation energy", "method": {"name": "r²SCAN", "program": "dft", "known_error": "On compounds other than oxides and halides in our tests, it missed measured formation enthalpies by 0.06 eV per atom and volumes by 1.6% on average. Its competing phases and elements may have used one too. Put on one zero, their energies agreed within 0.13 meV per atom in nine of ten, but about one magnetic run in fifty ended in another state."}, "notes": ["A learned potential took the relaxation's first steps, and DFT finished it. No distortion of lower symmetry was looked for, except any that an order of spins or orbitals brings, so the crystal may be unstable against one.", "The hull is built from a list of measured and predicted phases of these elements, in the same method. Most of those were relaxed by a learned potential and then loosely by DFT, which in a few left the potential's cell as it was.", "In our tests the cohesive energies of 22 transition metals missed by 0.4 eV per atom on average, and a compound carries its elements' errors in proportion.", "The states at the Fermi level are averaged over about 0.1 eV.", "A label such as Pd1 counts that element's sites, in the structure's order.", "The formation energy is relative to fcc Sr (ferromagnetic in r²SCAN, unlike the real metal; the moments lower that metal by about 8 meV per Sr atom), fcc Pd (ferromagnetic in r²SCAN, unlike the real metal; the moments lower that metal by about 10 meV per Pd atom) and black P (measured enthalpies usually start from red P or else from white P, which lies higher).", "Our list of phases has no other structure of this formula, so none was compared."], "structure": {"cell": {"a": 4.22, "c": 19.248}, "sites": [["Sr", "4e", 0, 0, 0.1286], ["Pd", "4e", 0, 0, 0.3032], ["Pd", "4f", 0, 0.5, 0.4996], ["P", "2c", 0, 0.5, 0.25], ["P", "4e", 0, 0, 0.4286]], "relaxed_in": "r²SCAN", "before_relaxation": {"source": "a calculated one, made by putting other elements into a structure from the Materials Project or the Crystallography Open Database and relaxing it with the learned potential PET-OMat", "space_group": "I-4m2", "cell": {"a": 4.225, "c": 19.455}, "sites": [["Sr", "4e", 0, 0, 0.1298], ["Pd", "4e", 0, 0, 0.304], ["Pd", "4f", 0, 0.5, 0.5008], ["P", "2c", 0, 0.5, 0.25], ["P", "4e", 0, 0, 0.4289]]}}, "values": {"formation_energy_eV_per_atom": -0.967, "energy_above_hull_meV_per_atom": 0, "cohesive_energy_eV_per_atom": 4.32, "band_gap_eV": 0.0, "states_at_fermi_level_per_eV_per_atom": 0.35, "unenhanced_sommerfeld_coefficient_mJ_per_K2_per_mol_of_atoms": 0.82, "density_g_per_cm3": 6.72, "volume_Å3_per_atom": 19.04, "magnetic_order": "none", "dimensions_of_bonding": 3, "is_polar": false, "nearest_neighbours_Å": {"Pd–P": 2.35, "Sr–P": 3.15}, "neighbours": {"Sr": "6 P (2 at 3.15 and 4 at 3.18 Å) and 8 Pd (2 at 3.25 and 6 at 3.26 Å) [SrP₆ trigonal prism]", "Pd1": "3 P (2 at 2.35 and 1 at 2.41 Å) [PdP₃ trigonal plane]", "Pd2": "4 P (2 at 2.51 and 2 at 2.52 Å), 4 Pd at 2.98 Å and 4 Sr (2 at 3.25 and 2 at 3.26 Å)", "P1": "4 Pd at 2.35 Å and 4 Sr at 3.15 Å [distorted PPd₄Sr₄ triangular dodecahedron]", "P2": "5 Pd (1 at 2.41, 2 at 2.51 and 2 at 2.52 Å), 1 P at 2.75 Å and 4 Sr at 3.18 Å"}, "lowest_mixture_of_other_formulas": [{"formula": "Sr3Pd4P4", "space_group": "Pmmm", "share_of_atoms": 0.611, "formation_energy_eV_per_atom": -1.043, "structure_is_from": "OQMD"}, {"formula": "SrPd4P2", "space_group": "Pnma", "share_of_atoms": 0.389, "formation_energy_eV_per_atom": -0.808, "structure_is_by_analogy": true}], "energy_above_that_mixture_meV_per_atom": -15}, "notes_on_the_results": {"notes": ["Through its 6 P, Sr shares faces with 2 Sr, edges with 2 Sr and 9 Pd, and corners with 8 Sr (Sr–P–Sr 123 to 139°) and 10 Pd. Through its 3 P, Pd1 shares edges with 5 Sr, and corners with 2 Sr and 10 Pd (Pd–P–Pd 101 to 128°). Through its 4 P, Pd2 shares edges with 4 Sr and 6 Pd, and corners with 8 Sr and 4 Pd (Pd–P–Pd 123°).", "The relaxed crystal is itself among the listed phases, one built by analogy with a form of Eu₂Pt₄P₃.", "No lower state came from starting with parallel spins."]}, "run_times": {"relaxation_and_ground_state": ["The learned potential PET-MAD, first guess at the structure, which DFT may not use (9 atoms): 11 s on 4 vCPUs (AMD EPYC).", "r²SCAN single point, 5 runs (9 atoms): from 10 s (243 k-points, light settings) to 30 s (243 k-points, spin-polarised, light settings) on 4 vCPUs (AMD EPYC), summing to 96 s.", "r²SCAN relaxation (9 atoms, 243 k-points, 6 steps): 19 s on 4 vCPUs (AMD EPYC).", "r²SCAN relaxation (9 atoms, 576 k-points, 4 steps): 18 s on 16 vCPUs (AMD EPYC).", "r²SCAN single point with band energies (9 atoms, 256 k-points, bands at 157 k-points): 14 s on 16 vCPUs (AMD EPYC).", "Together these used 17 vCPU-minutes."]}}